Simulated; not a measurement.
{"formula": "Ir3Ge7", "space_group": "Im-3m", "property": "dilute substitutional solute", "of": {"solute": "S"}, "method": {"name": "r²SCAN supercell, relaxed in a fixed cell and corrected for its strain", "program": "dft", "known_error": "In pure non-magnetic metals, plain r²SCAN missed 22 measured heats of solution by 0.13 eV on average and up to 0.5, 32 changes of volume by 0.6 Å³ and up to 3.8, with transition metals' the worst, and 18 bindings with a vacancy by 0.07 eV and up to 0.2, and all three heats at saturation were 0.3 to 0.7 eV too high; no compound was checked."}, "notes": ["One atom of S took the place of one of Ge or Ir in a supercell of 80 atoms that repeats every 12.3 Å, and the atoms were relaxed in the fixed cell. Each of three unlike sites was calculated.", "An element's sites are numbered in the order in which the structure lists them.", "The values leave out spin–orbit coupling."], "caution": "Some of these results are doubtful; see the notes after them.", "values": {"replaces": "Ge", "site": ["Ge", "12d", 0.25, 0, 0.5], "heat_of_solution_from_its_element_eV": 0.8, "chemical_potential_of_the_replaced_atom_for_that_heat_from_its_element_eV": 0.0, "heat_of_solution_at_saturation_eV": 1.84, "change_of_volume_Å3_per_solute_atom": 3.3}, "structure": {"cell": {"a": 8.704}, "sites": [["Ir", "12e", 0.3398, 0, 0], ["Ge", "12d", 0.25, 0, 0.5], ["Ge", "16f", 0.1673, 0.1673, 0.1673]], "relaxed_in": "r²SCAN", "starting_structure": "a calculated one from the Materials Project"}, "ground_state": {"method": "r²SCAN", "program": "dft", "energy_above_hull_meV_per_atom": 10, "magnetic_order": "none"}, "notes_on_the_results": {"notes": ["Its heat of solution on Ge1 is 0.80 eV, counted from orthorhombic S₈ (space group Fddd). That is for the growth of the host that favours the solute most, with a chemical potential, counted from the element at 0 K, of 0.00 eV for Ge, in equilibrium with elemental Ge. The heat would be 1.42 eV on Ge2 and 2.60 eV on Ir, in the growth that favours each. At saturation the heat on Ge1 is 1.84 eV, with chemical potentials, counted from the elements at 0 K, of −1.04 eV for S and 0.00 eV for Ge, in equilibrium with elemental Ge, solid Ir₄Ge₅ from the Materials Project and solid Ge₃Ir₂S₃ from OQMD. That heat depends on how stable solid Ge₃Ir₂S₃ really is, for which only a predicted structure was used. The higher the heat at saturation, the less dissolves.", "With the S on Ge1, relaxing moves the nearest atoms: 4 Ir by 0.02 Å outwards; 4 Ge by 0.01 Å inwards. The S stays on the site, and as nearest neighbours has 4 Ir at 2.60 Å and 4 Ge at 3.07 Å. By the cell's stress and the host's bulk modulus, each atom of S would swell the crystal by 3.3 Å³, or 20% of a mean atom's volume. This state has no moments, and no run started with one on the solute.", "On Ge2 the S would change the volume by +1.6 Å³, and has 4 Ge at 2.49 to 2.96 Å and 3 Ir at 2.54 Å. On Ir it would change the volume by +12.7 Å³, ends 0.87 Å off the site, and has 3 Ge at 2.30 to 2.37 Å.", "No site between the atoms was calculated. Each cell was relaxed again after the S had been pushed 0.3 Å off its place, so that no symmetry could hold it. That lowered the cell's energy by 0.41 eV for the lone S on Ir, and the results above are for that form. A lower form may still have been missed. Zero-point motion and the entropy of vibrations are left out.", "The remaining notes are on the crystal's structure and ground state.", "Spin–orbit coupling takes the ground state's density of states at the Fermi level from 0.07 to 0.13 per eV per atom."]}, "run_times": {"this_property": ["Choice of a supercell: 2 s on 16 vCPUs (AMD EPYC).", "r²SCAN single point (20 atoms, 500 k-points): 18 s on 4 vCPUs (AMD EPYC 9R45).", "r²SCAN single point, 12 runs: from 11 s (20 atoms, 500 k-points) to 7.7 min (80 atoms, 5×5×5 k-mesh) on 16 vCPUs (AMD EPYC), summing to 33 min.", "r²SCAN relaxation in a fixed cell, 11 runs (80 atoms, 16 k-points): from 42 s (4 steps) to 3.9 min (10 steps) on 16 vCPUs (AMD EPYC), summing to 18 min.", "Together these used 14 vCPU-hours.", "Its runs, timed or not, include those on the perfect crystal, but not any shared ones behind its elements' energies and its competing phases."]}}